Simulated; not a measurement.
{"formula": "SbAsSe3", "space_group": "P2_1/m", "property": "Bader charges", "method": {"name": "r²SCAN+rVV10, with Bader's analysis of the density", "program": "our DFT code", "known_error": "In our tests on over 100 crystals, our DFT code's and VASP's mean charges of an element differed by 0.01 e in the median, and by about 0.3 e at most, in perchlorates, where our DFT code's match a calculation with all the electrons."}, "notes": ["Sites are numbered by element in the order of the structure's list, and are given only where an element's atoms differ by 0.05 e or more.", "A Bader charge is not an oxidation state: in a salt it's usually smaller, and in an alloy it also counts how the atoms share the space.", "Our own script averages the atoms' charges, and gives any maximum of the density on a bond between two like atoms of a non-metal or metalloid to those atoms.", "The values leave out spin–orbit coupling."], "caution": "The crystal's structure or ground state is in some doubt; see the notes after the results.", "values": {"mean_charges_e": {"Sb": 0.96, "As": 0.61, "Se": -0.52}, "charges_of_unlike_sites_e": {"Se1": -0.58, "Se2": -0.33, "Se3": -0.66}, "mean_basin_volumes_Å3": {"Sb": 22.5, "As": 20.1, "Se": 29.1}}, "structure": {"cell": {"a": 6.014, "b": 3.999, "c": 10.818, "beta": 87.35}, "sites": [["Sb", "2e", 0.2708, 0.25, 0.4328], ["As", "2e", 1.0042, 0.25, 0.8567], ["Se", "2e", 0.625, 0.25, 0.7427], ["Se", "2e", 0.764, 0.25, 1.0446], ["Se", "2e", 0.8611, 0.25, 0.3755]], "relaxed_in": "r²SCAN+rVV10", "starting_structure": "a calculated one from the Alexandria database"}, "ground_state": {"method": "r²SCAN+rVV10", "program": "our DFT code", "energy_above_hull_meV_per_atom": 102, "magnetic_order": "none"}, "notes_on_the_results": {"notes": ["The remaining notes are on the crystal's structure and ground state.", "The crystal's relaxation moved far from the starting structure.", "Another structure of this formula, one from Alexandria in space group Pnma, lies 88 meV per atom below the crystal.", "In r²SCAN+rVV10, a gap as narrow as this crystal's is often half the real one, or less."]}, "run_times": {"this_property": ["Our DFT code, r²SCAN+rVV10 single point with Bader charges (10 atoms, 144 k-points): 24 s on 4 vCPUs (AMD EPYC)."]}}